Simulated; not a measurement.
{"formula": "K2Pb(SO4)2", "space_group": "R-3m", "property": "refractive index and optical absorption", "method": {"name": "r²SCAN with spin–orbit coupling, by independent particles, with the shift that would give HSE06's gap without the coupling, and without excitons, local fields or phonons", "program": "dft", "known_error": "In our tests it missed 15 measured gaps of compounds of Tl, Pb or Bi by 0.4 eV on average, mostly too low, and eight refractive indices were 4% too high."}, "notes": ["Each transition is smeared by 0.1 eV, which limits how well an onset is placed.", "The remaining notes are on the crystal's structure and ground state.", "The gap in r²SCAN is typically 20 to 30% too narrow, by our tests.", "With spin–orbit coupling a gap in r²SCAN is usually too narrow, so it needn't be nearer the real one than the gap without."], "caution": "The crystal's structure or ground state is in some doubt; see the notes after the results.", "values": {"refractive_index_at_long_wavelengths": 1.73, "electronic_permittivity": 2.98, "refractive_index_at_589_nm": 1.75, "birefringence_at_long_wavelengths": 0.002, "birefringence_at_589_nm": 0.004, "abbe_number": 47, "onset_of_direct_absorption_at_1_per_μm_eV": 5.59, "onset_above_band_gap_eV": 0.25, "onset_of_direct_absorption_at_10_per_μm_eV": 5.59, "direct_absorption_at_589_nm_per_μm": 0, "efficiency_of_an_ideal_solar_cell_0.5_μm_thick_by_direct_absorption_percent": 0.0}, "measured": ["Measured: refractive index 1.712 (palmierite, at 589 nm)."], "structure": {"cell": {"a": 5.495, "c": 20.831}, "sites": [["K", "6c", 0, 0, 0.2019], ["Pb", "3a", 0, 0, 0], ["S", "6c", 0, 0, 0.4022], ["O", "6c", 0, 0, 0.3315], ["O", "18h", 0.1471, 0.8529, 0.5734]], "relaxed_in": "r²SCAN", "starting_structure": "a measured one from the Crystallography Open Database"}, "ground_state": {"method": "r²SCAN", "program": "dft", "energy_above_hull_meV_per_atom": 0, "magnetic_order": "none"}, "notes_on_the_results": {"notes": ["Every transition is moved up by 0.94 eV, which without the coupling would make the least direct gap 6.27 eV, as in HSE06. The coupling narrows r²SCAN's least direct gap by 0.69 eV, to 4.65 eV, which the shift makes 5.59 eV. It narrows r²SCAN's band gap by 0.73 eV, and the same change turns the 6.06 eV in HSE06 into 5.34 eV.", "All polarisations reach 1 per μm together, at 5.59 eV.", "Up to 13 eV, the mean ε₂, smoothed, has 5 peaks, of which the lowest in energy and the most prominent are 2.7 at 6.9 eV, 2.3 at 7.6 eV, 3.6 at 8.6 eV and 1.8 at 9.3 eV.", "Without the coupling, by the same functional and shift, absorption would reach 1 per μm at 6.27 eV, which is 0.21 eV above its band gap of 6.06 eV; the spread between polarisations would be 0.52 eV; the index at 589 nm would be 1.73; the Abbe number would be 54.1; a film's efficiency would be 0.0%.", "The remaining notes are on the crystal's structure and ground state.", "Learned potentials relaxed some other structures of this formula and put them higher, and DFT didn't calculate them, so one may still be lower."]}, "run_times": {"this_property": ["r²SCAN single point, 2 runs (13 atoms): 7 s (108 k-points) and 9 s (245 k-points) on 4 vCPUs (AMD EPYC).", "HSE06 single point with band energies (13 atoms, 36 k-points, bands at 3 k-points): 13 s on 16 vCPUs (AMD EPYC).", "r²SCAN+SOC single point with band energies (13 atoms, 108 k-points, with a search for the band edges over many further k-points): 9 s on 16 vCPUs (AMD EPYC).", "r²SCAN+SOC single point with independent-particle optics (13 atoms, 196 k-points, 12,544-point k-mesh for the optics, 80 empty bands): 26 min on 32 vCPUs (AMD EPYC).", "r²SCAN single point with independent-particle optics (13 atoms, 196 k-points, 12,544-point k-mesh for the optics, 40 empty bands): 3.4 min on 16 vCPUs (AMD EPYC).", "r²SCAN single point with independent-particle optics (13 atoms, 108 k-points, 40 empty bands): 5.1 min on 4 vCPUs (AMD EPYC).", "Together these used 15 vCPU-hours."]}}